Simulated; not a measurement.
{"formula": "Cs4BaSn3Se9", "space_group": "R3", "property": "Mössbauer parameters", "of": {"nucleus": "119Sn"}, "method": {"name": "r²SCAN+rVV10", "program": "dft", "known_error": "In our tests its isomer shifts missed 27 measured ones by 0.12 mm/s on average, and its splittings were typically a quarter off, and too large for tin(II)."}, "notes": ["The parameters are for atoms at rest. Velocities are for the γ ray of 23.87 keV. The splitting has the sign of eQVzz, for the excited level's tabulated quadrupole moment Q of −132 mb (Stone, IAEA, INDC(NDS)-0833, 2021).", "The isomer shift is against CaSnO₃ or SnO₂, from the density at the nucleus by a straight line that is fitted to the measured shifts of 27 sites. How well it ranks similar crystals hasn't been tested.", "Spin–orbit coupling is left out, which can move the gradients at and beside Sn. In our tests it moved some heavy elements' by next to nothing, and Bi's in Bi₂Se₃ by over half.", "Where the asymmetry is near 1, the signs and Vzz's axis say little.", "The remaining notes are on the crystal's structure and ground state.", "The gap in r²SCAN+rVV10 is typically 20 to 30% too narrow, by our tests."], "structure": {"cell": {"a": 14.764, "c": 9.757}, "sites": [["Cs", "3a", 0, 0, 0], ["Cs", "9b", 0.0078, 0.4482, 0.3226], ["Ba", "3a", 0, 0, 0.457], ["Sn", "9b", 0.0111, 0.5677, 0.9198], ["Se", "9b", 0.0171, 0.5903, 0.6577], ["Se", "9b", 0.0317, 0.2021, 0.2844], ["Se", "9b", 0.1734, 0.1172, 0.6977]], "relaxed_in": "r²SCAN+rVV10", "starting_structure": "a guess, made by putting other elements into another crystal's structure, and relaxing or resizing it with learned potentials"}, "values": {"sites": {"Sn": {"isomer_shift_mm_per_s": 1.54, "quadrupole_splitting_mm_per_s": -0.89, "Vzz_1e21_V_per_m2": 9.74, "asymmetry": 0.82, "Vzz_axis": "at 83° to its shortest bond (to Se)"}}}, "ground_state": {"method": "r²SCAN+rVV10", "program": "dft", "energy_above_hull_meV_per_atom": 0, "magnetic_order": "none"}, "notes_on_the_results": {"notes": ["By Löwdin's projections, Sn's valence shell holds 1.23 s and 2.08 p electrons, of which the p orbital along the axis of Vzz holds 0.67 electrons, and the two across it 0.71 each on average. These counts move charge from anions to cations, so they compare only between sites with like neighbours, and to about 0.03 electron. In our tests an imbalance of under 0.2 electron followed the gradient poorly. In a few test crystals an s electron was worth about +3.6 mm/s of shift, and a p electron −0.4."]}, "run_times": {"this_property": ["r²SCAN+rVV10 single point with electric field gradients (17 atoms, 4×4×4 k-mesh): 10 s on 16 vCPUs (AMD EPYC).", "r²SCAN+rVV10 single point (17 atoms, 4×4×4 k-mesh): 25 s on 16 vCPUs (Intel Xeon).", "Together these used 9.3 vCPU-minutes."]}}